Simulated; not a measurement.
{"formula": "CuFe2S3", "space_group": "Pnma", "property": "relaxed structure and ground state", "method": {"name": "rVV10", "program": "VASP 6.6.1", "in_general": "The crystal is relaxed with density functional theory in VASP, a plane-wave PAW code, using rVV10, a nonlocal van der Waals functional, with spin. DFT starts from a learned potential's guess (PET-MAD or PET-OMat) where that lies near the starting structure, and from the starting structure too where the guess goes far. A few collinear magnetic orders are tried wherever a moment survives, and the relaxation keeps the starting symmetry unless such an order lowers it. All this is at 0 K, for perfectly ordered crystals, without zero-point energy, spin–orbit coupling or a Hubbard U. VASP gives the energies, forces and stresses, and our own optimiser moves the atoms and the cell, with the stress corrected for the finite cutoff.", "caveats": ["This functional's exchange is a GGA's, which makes a magnetic insulator's gap far too narrow, or closes it. In our test rev-vdW-DF2 gave NiCl₂ 1.0 eV, where HSE06 gave 4.2."]}, "notes": ["This functional's exchange is a GGA's, which makes a magnetic insulator's gap far too narrow, or closes it. In our test rev-vdW-DF2 gave NiCl₂ 1.0 eV, where HSE06 gave 4.2."], "caution": "Some of these results are doubtful; see the notes after them.", "structure": {"cell": {"a": 6.257, "b": 10.998, "c": 6.363}, "sites": [["Cu", "4c", 0.1172, 0.25, 0.0782], ["Fe", "8d", 0.13, 0.0849, 0.5811], ["S", "4c", 0.2512, 0.25, 0.4139], ["S", "8d", 0.2328, 0.5836, 0.4039]], "relaxed_in": "rVV10", "starting_structure": "a measured one from the Crystallography Open Database", "before_relaxation": {"space_group": "Pnma", "cell": {"a": 6.22, "b": 11.1, "c": 6.46}, "sites": [["Cu", "4c", 0.1227, 0.25, 0.0836], ["Fe", "8d", 0.1366, 0.0871, 0.5852], ["S", "4c", 0.2577, 0.25, 0.4143], ["S", "8d", 0.233, 0.5846, 0.4116]]}}, "values": {"volume_Å3_per_atom": 18.24, "density_g_per_cm3": 4.12, "formation_energy_eV_per_atom": -0.41, "band_gap_eV": 0.19, "least_direct_gap_eV": 0.25, "magnetic_order": "antiferromagnetic", "net_spin_moment_μB_per_formula_unit": 0.0, "largest_atomic_spin_moment_μB": 2.67}, "measured": ["Measured at an unlisted temperature: a = 6.220 Å, b = 11.100 Å and c = 6.460 Å (McCammon et al., American Mineralogist 77, 937, 1992; COD 9001495). The relaxed volume is 1.8% smaller. In the measured cell, the relaxed fractional coordinates put every atom within 0.06 Å of its measured place. One Fe atom's nearest Fe in the measured crystal lies at 2.80 Å, and in the relaxed one those two lie 2.68 Å apart. Either the calculation or the measurement may be at fault, since published coordinates are often much less sure than the cell."], "notes_on_the_results": {"notes": ["Relaxed CuFe₂S₃: space group Pnma, 24 atoms in the primitive cell, 18.24 Å³ per atom, 4.12 g/cm³", "Neighbours: Cu has 4 S (2 at 2.29 and 2 at 2.34 Å) [CuS₄ tetrahedron, angles 103 to 114°]. Fe has 4 S at 2.23 to 2.27 Å and 1 Fe at 2.68 Å [FeS₄ tetrahedron]. S1 has 2 Fe at 2.24 Å and 2 Cu at 2.29 Å. S2 has 3 Fe (1 at 2.23, 1 at 2.26 and 1 at 2.27 Å) and 1 Cu at 2.34 Å. The shortest Cu–Fe distance is 3.65 Å and Cu–Cu 3.82 Å.", "Formation energy: −0.410 eV per atom, from fcc Cu (space group Fm-3m), ferromagnetic bcc Fe (space group Im-3m) and orthorhombic S₈ (space group Fddd).", "Magnetism: antiferromagnetic, with no net moment. Spins are parallel out to 2.68 Å, and opposed in all of the Fe–Fe pairs at 3.63 Å and in all at 3.80 Å. The moments within atomic spheres, whose radii are about 0.4 of each atom's shortest bond and so grow with it, are Fe ±2.67 μB.", "This is the lowest state found from 39 collinear starts. On one structure close to the final one, rougher runs with fewer k-points give the states these energies in meV per Fe, by the share of Fe–Fe pairs that are opposed: this order (none at 2.68 Å, all at 3.63 Å and all at 3.80 Å), −384; half at 2.68 Å, all at 3.63 Å and all at 3.80 Å, −307; none at 2.68 Å, none at 3.63 Å and all at 3.80 Å, −277; all at 2.68 Å, all at 3.63 Å and half at 3.80 Å, −255; parallel (1.9 μB on Fe), 0. With each relaxed and with the full k-points, this state lies 244 meV per Fe below the state without moments. The list leaves out further states, from −240 up.", "This order's structure is far from that of the state with which it's compared, and no relaxation from it ended with parallel spins, so their difference isn't counted as a coupling.", "Band gap (rVV10): 0.19 eV, indirect, from a point near k = (0, 0.17, 0.35) to a point near k = (0.38, 0.08, 0.13). The least direct gap is 0.25 eV, at the zone-boundary point k = (0, 0.5, 0.5). Here k is in the reciprocal axes of the conventional cell."]}, "run_times": {"this_calculation": ["VASP, rVV10 single point, 47 runs: from 3.1 min (24 atoms, 72 k-points, light settings) to 2.4 h (24 atoms, 72 k-points, spin-polarised, light settings) on 32 vCPUs, summing to 27 h.", "The learned potential PET-OMat, finite-difference Hessian to precondition DFT's relaxation, 12 runs (24 atoms): 9 to 15 s each on 4 vCPUs (AMD EPYC), summing to 2.4 min.", "VASP, rVV10 relaxation, 12 runs (24 atoms): from 9.7 min (24 k-points, spin-polarised, 3 steps) to 2.7 h (48 k-points, spin-polarised, 25 steps) on 32 vCPUs, summing to 14 h.", "VASP, rVV10 single point with band energies (24 atoms, 48 k-points, bands at 229 k-points, spin-polarised): 65 min on 32 vCPUs (AMD EPYC).", "Together these used 1361 vCPU-hours."]}}